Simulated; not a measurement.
{"formula": "La2AsN", "space_group": "P4/nmm", "property": "relaxed structure and formation energy", "method": {"name": "r²SCAN", "program": "dft", "known_error": "On compounds other than oxides and halides in our tests, it missed measured formation enthalpies by 0.06 eV per atom and volumes by 1.6% on average. Its competing phases and elements may have used any of our builds. Put on one zero, their energies agreed within 0.13 meV per atom in nine of ten, but about one magnetic run in fifty ended in another state."}, "notes": ["A learned potential took the relaxation's first steps, and DFT finished it. No distortion of lower symmetry was looked for, except any that an order of spins or orbitals brings, so the crystal may be unstable against one.", "The hull is built from a list of measured and predicted phases of these elements, in the same method. Most of those were relaxed by a learned potential and then loosely by DFT, which in a few left the potential's cell as it was.", "A label such as La1 counts that element's sites, in the structure's order.", "The formation energy is relative to double hcp La, black As (not its usual form) and N₂ molecules.", "Our list of phases has no other structure of this formula, so none was compared."], "caution": "Some of these results are doubtful; see the notes after them.", "values": {"formation_energy_eV_per_atom": -1.609, "energy_above_hull_meV_per_atom": 75, "cohesive_energy_eV_per_atom": 5.49, "band_gap_eV": 0.0, "states_at_fermi_level_per_eV_per_atom": 0.04, "unenhanced_sommerfeld_coefficient_mJ_per_K2_per_mol_of_atoms": 0.1, "density_g_per_cm3": 6.08, "volume_Å3_per_atom": 25.02, "magnetic_order": "none", "dimensions_of_bonding": 3, "is_polar": false, "nearest_neighbours_Å": {"La–N": 2.26, "La–As": 3.26}, "neighbours": {"La1": "4 N at 2.49 Å, 8 La (4 at 3.30 and 4 at 3.91 Å) and 4 As at 3.62 Å [distorted LaN₄As₄ triangular dodecahedron]", "La2": "1 N at 2.26 Å, 5 As (1 at 3.26 and 4 at 3.32 Å) and 4 La at 3.91 Å [LaNAs₅ octahedron, uneven bonds, angles 84 to 96°]", "As": "9 La (1 at 3.26, 4 at 3.32 and 4 at 3.62 Å)", "N": "5 La (1 at 2.26 and 4 at 2.49 Å)"}, "lowest_mixture_of_other_formulas": [{"formula": "LaAs", "space_group": "Fm-3m", "share_of_atoms": 0.5, "formation_energy_eV_per_atom": -1.838, "structure_is_from": "the Materials Project"}, {"formula": "LaN", "space_group": "I4mm", "share_of_atoms": 0.5, "formation_energy_eV_per_atom": -1.531, "structure_is_from": "our own calculations"}], "energy_above_that_mixture_meV_per_atom": 75}, "structure": {"origin_choice": 2, "cell": {"a": 4.674, "c": 9.163}, "sites": [["La", "2a", 0.75, 0.25, 0], ["La", "2c", 0.25, 0.25, 0.3417], ["As", "2c", 0.25, 0.25, 0.6977], ["N", "2c", 0.25, 0.25, 0.0951]], "relaxed_in": "r²SCAN", "before_relaxation": {"source": "a guess, made by putting other elements into another crystal's structure, and relaxing or resizing it with learned potentials", "space_group": "P4/nmm", "origin_choice": 2, "cell": {"a": 4.648, "c": 9.062}, "sites": [["La", "2a", 0.75, 0.25, 0], ["La", "2c", 0.25, 0.25, 0.3459], ["As", "2c", 0.25, 0.25, 0.6996], ["N", "2c", 0.25, 0.25, 0.0946]]}}, "notes_on_the_results": {"notes": ["The states at the Fermi level are averaged over about 0.1 eV. Its bands overlap so little that this average may be what gives it most of them, so they and the Sommerfeld coefficient are only rough.", "Through its 4 As and 4 N, La1 shares faces with 8 La, edges with 4 La, and corners with 12 La. Through its 5 As and 1 N, La2 shares faces with 4 La, edges with 8 La, and corners with 16 La (La–As–La 122 to 168°).", "The LaN in the mixture lies 12 meV per atom below a measured form, which is in space group Fm-3m (COD 1537959).", "The relaxed crystal is itself among the listed phases, one built by analogy with a form of La₂BiN.", "No lower state came from starting with parallel spins.", "Any gap is under 0.05 eV, as the valence and conduction bands touch or nearly do.", "Its bands, in r²SCAN, touch or overlap only slightly, and that functional can close a real gap."]}, "run_times": {"relaxation_and_ground_state": ["The learned potential PET-MAD, first guess at the structure, which DFT may not use (8 atoms): 16 s on 4 vCPUs (Intel Xeon).", "r²SCAN single point, 5 runs (8 atoms): from 11 s (75 k-points, spin-polarised) to 28 s (192 k-points, spin-polarised, light settings) on 4 vCPUs (Intel Xeon), summing to 91 s.", "r²SCAN relaxation (8 atoms, 192 k-points, 6 steps): 27 s on 4 vCPUs (Intel Xeon).", "r²SCAN single point with band energies, 2 runs (8 atoms, 216 k-points): 21 s (bands at 10 k-points) and 48 s (bands at 122 k-points) on 4 vCPUs (Intel Xeon).", "r²SCAN single point with band energies (8 atoms, 216 k-points, bands at 366 k-points): 13 s on 16 vCPUs (Intel Xeon).", "Together these used 17 vCPU-minutes."]}}